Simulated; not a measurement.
{"formula": "Y2GeO5", "space_group": "Pnma", "property": "elastic stiffness", "method": {"name": "r²SCAN, from the stresses under strains of about 1% with the atoms relaxed, at 0 K", "program": "dft", "known_error": "In our tests of r²SCAN on semiconductors and insulators without moments, the bulk modulus was typically 6% from the measured one (167 crystals), and the shear modulus 4%, mostly too high (57)."}, "notes": ["The constants are the independent ones, in Voigt's notation, with x along a and y in the plane of a and b.", "The first three moduli are a polycrystal's, as Hill's means of Reuss's and Voigt's bounds, and they give the sound speeds and the Debye temperature. The hydrostatic bulk modulus is a single crystal's, in the limit of zero pressure. The minimum conductivity is Cahill's estimate of what vibrations alone would carry in the same solid fully disordered, at high temperature, and isn't the crystal's.", "An elastically stable crystal can still have unstable vibrations.", "The remaining notes are on the crystal's structure and ground state.", "The gap in r²SCAN is typically 20 to 30% too narrow, by our tests."], "structure": {"cell": {"a": 10.272, "b": 3.696, "c": 11.009}, "sites": [["Y", "4c", 0.107, 0.25, 0.2189], ["Y", "4c", 0.1365, 0.25, 0.5552], ["Ge", "4c", 0.1781, 0.25, 0.877], ["O", "4c", 0.0123, 0.25, 0.8437], ["O", "4c", 0.224, 0.25, 0.0352], ["O", "4c", 0.2609, 0.25, 0.7305], ["O", "4c", 0.2689, 0.25, 0.3794], ["O", "4c", 0.4918, 0.25, 0.1049]], "relaxed_in": "r²SCAN", "starting_structure": "a calculated one from the Alexandria database"}, "values": {"bulk_modulus_GPa": 152, "shear_modulus_GPa": 78.2, "young_modulus_GPa": 200, "poisson_ratio": 0.28, "elastically_stable": true, "elastic_constants_GPa": {"C11": 227, "C12": 96.1, "C13": 96.6, "C22": 264, "C23": 132, "C33": 240, "C44": 105, "C55": 68.7, "C66": 90.7}, "density_g_per_cm3": 5.25, "hydrostatic_bulk_modulus_GPa": 151, "bulk_modulus_bounds_GPa": [151, 153], "shear_modulus_bounds_GPa": [76.5, 79.9], "universal_anisotropy_index": 0.23, "bulk_over_shear_modulus": 1.95, "young_moduli_along_x_y_z_GPa": [178, 181, 162], "linear_compressibilities_along_x_y_z_per_TPa": [2.79, 1.73, 2.09], "longitudinal_sound_speed_km_per_s": 6.99, "transverse_sound_speed_km_per_s": 3.86, "mean_sound_speed_km_per_s": 4.3, "debye_temperature_K": 544, "minimum_lattice_thermal_conductivity_W_per_m_K": 1.5}, "measured": ["Measured on Y2GeO5 (phase not stated): density 4.83 g/cm³."], "ground_state": {"method": "r²SCAN", "program": "dft", "energy_above_hull_meV_per_atom": 0, "magnetic_order": "none"}, "run_times": {"this_property": ["r²SCAN relaxation in a fixed cell for the elastic constants, 7 runs (32 atoms, 60 k-points): from 17 s (2 steps) to 30 s (5 steps) on 16 vCPUs (AMD EPYC), summing to 2.9 min."]}}